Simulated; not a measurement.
{"formula": "YVO4", "space_group": "Cmcm", "property": "surface energy and band edges", "of": {"face": "(1 1 2)", "termination": "O, with O at 1.00 Å beneath it as cut"}, "method": {"name": "r²SCAN on a slab, with HSE06 for the band edges that are marked so", "program": "dft", "known_error": "In our tests on ten faces, ionisation energies were on average 0.4 eV off in HSE06 and 0.8 in r²SCAN, and up to 1.1 and 1.7 too low (MgO), and seven faces' affinities 0.3 and 0.4 eV off on average, and up to 0.9 and 1.2; the surface energy is untested."}, "notes": ["The band edges are the crystal's own, and leave out the face's states in the gap.", "The cut isn't flat, but goes round some atoms.", "The cut breaks 9.6 Y–O (2.25 to 2.29 Å) bonds per nm², for the two new faces together.", "The slab is bare and stoichiometric. A learned potential (PET-OMat) chose its cut and starting positions, from which r²SCAN relaxed it, with its middle held. A reconstruction may have been missed.", "The remaining notes are on the crystal's structure and ground state.", "In our tests on thirteen oxides of pentavalent V, the gap in r²SCAN was from 13% narrower than the measured one to 30% wider, and more often wider."], "caution": "Some of these results are doubtful; see the notes after them.", "structure": {"cell": {"a": 5.781, "b": 8.639, "c": 7.165}, "sites": [["Y", "4a", 0, 0, 0], ["V", "4c", 0, 0.3648, 0.25], ["O", "8f", 0, 0.2555, 0.0582], ["O", "8g", 0.2452, 0.9757, 0.25]], "relaxed_in": "r²SCAN", "starting_structure": "a calculated one from the Open Quantum Materials Database", "slab": {"atoms": 72, "thickness_A": 17.2, "surface_cell": {"a": 5.2, "b": 12.05, "gamma": 95.9}}}, "values": {"surface_energy_J_per_m2": 0.71, "ionisation_energy_eV": 7.88, "electron_affinity_eV": 4.19, "ionisation_energy_hse06_eV": 8.63, "electron_affinity_hse06_eV": 3.76, "gap_at_face_eV": 2.95, "filled_surface_states_above_valence_top_eV": 0.75, "tensile_surface_stress_averaged_over_directions_N_per_m": 1.3, "outer_atoms_move_out_from_slab_middle_A": {"O": -0.33}}, "ground_state": {"method": "r²SCAN", "program": "dft", "energy_above_hull_meV_per_atom": 97, "magnetic_order": "none"}, "notes_on_the_results": {"notes": ["Relaxing moves O atoms by up to 1.3 Å, so the values are of a face that has rearranged, and may no longer end as it was cut.", "The surface stress isn't converged with thickness: a thinner slab gives 1.6 N/m.", "The remaining notes are on the crystal's structure and ground state.", "The crystal lies 97 meV per atom above another structure of this formula, a measured one (COD 9009764) in space group I4_1/amd."]}, "run_times": {"this_property": ["The learned potential PET-OMat, first guess at the structure, which DFT may not use (12 atoms): 8 s on 4 vCPUs (Intel Xeon).", "The learned potential PET-OMat, screening and relaxations of candidate slabs, 3 runs (at most 128 atoms): from 1.8 min (1 face) to 10 min (13 faces) on 16 vCPUs (AMD EPYC), summing to 15 min.", "r²SCAN relaxation in a fixed cell, 7 runs (cell with vacuum): from 14 s (36 atoms, 9 k-points, 5 steps) to 36 s (72 atoms, 8 k-points, 6 steps) on 16 vCPUs (AMD EPYC), summing to 2.9 min.", "r²SCAN single point, 8 runs (cell with vacuum): from 7 s (48 atoms, 6 k-points) to 56 s (72 atoms, 8 k-points) on 16 vCPUs, summing to 2.5 min.", "r²SCAN single point, 5 runs: from 9 s (12 atoms, 72 k-points) to 48 s (36 atoms, 6 k-points, cell with vacuum) on 4 vCPUs (Intel Xeon), summing to 2.0 min.", "r²SCAN single point with band energies, 3 runs (cell with vacuum): from 37 s (72 atoms, 8 k-points, bands at 22 k-points) to 50 s (60 atoms, 12 k-points, bands at 29 k-points) on 16 vCPUs (AMD EPYC), summing to 2.2 min.", "r²SCAN single point with band energies, 2 runs (12 atoms, bands at 1 k-point): 7 s (32 k-points) and 7 s (48 k-points) on 4 vCPUs (Intel Xeon).", "HSE06 single point with band energies (12 atoms, 32 k-points, bands at 1 k-point): 12 s on 16 vCPUs (AMD EPYC).", "HSE06 single point, 3 runs (cell with vacuum): from 37 s (36 atoms, 6 k-points) to 64 s (48 atoms, 6 k-points) on 16 vCPUs (AMD EPYC), summing to 2.3 min.", "Together these used 7.0 vCPU-hours.", "These runs were for 4 cuts of its faces together."]}}